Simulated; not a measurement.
{"formula": "CuPt2S4", "space_group": "P2/m", "property": "point defect", "of": {"defect": "Br on S's site", "site": ["S", "2m", 0.2468, 0, 0.755]}, "method": {"name": "HSE06 supercell at one k-point, with the atoms held where r²SCAN left them after a search in PBEsol, and corrected for its size", "program": "VASP 6.6.1, with our DFT code for the band gap and the permittivities, and pydefect 0.10.1 for the correction", "known_error": "Twenty donors' levels were 0.13 eV from measured ones on average, but the eight deeper than 0.1 eV were 0.3 off and the worst 1.2."}, "notes": ["Only the nearest neighbours are listed, so longer bonds may be left out.", "The remaining notes are on the crystal's structure and ground state.", "r²SCAN puts Cu's and Ag's filled d levels too high, so such a compound's gap is typically 0.6 to 1.1 eV too narrow, and can close."], "values": {"host_band_gap_eV": 0.9, "stable_charges": [1, 0], "transition_levels": [{"charges": "+1/0", "above_valence_band_eV": 0.85, "below_conduction_band_eV": 0.05}]}, "structure": {"cell": {"a": 6.23, "b": 6.931, "c": 6.417, "beta": 115.22}, "sites": [["Cu", "2m", 0.1612, 0, 0.3577], ["Pt", "1b", 0, 0.5, 0], ["Pt", "1h", 0.5, 0.5, 0.5], ["Pt", "2j", 0.5, 0.2484, 0], ["S", "2m", 0.2468, 0, 0.755], ["S", "2n", 0.2366, 0.5, 0.783], ["S", "4o", 0.2834, 0.2676, 0.2308]], "relaxed_in": "r²SCAN", "starting_structure": "a calculated one from the Materials Project"}, "ground_state": {"method": "r²SCAN", "program": "our DFT code", "energy_above_hull_meV_per_atom": 0, "magnetic_order": "none"}, "notes_on_the_results": {"notes": ["Charges from +1 to −1 were calculated, in a supercell of 56 atoms whose images lie 9.7 Å apart. There, at one mean-value k-point, away from Γ, VASP relaxed 13 defect structures with PBEsol, and then, with r²SCAN, the best at each charge that the defect held. A relaxation stops, often at its first step in the second functional, once it is predicted to gain under 4 meV more in the first or 8 meV in the second, and that gain is counted. One that runs out of steps may have up to 50 meV left. The size correction (after Kumagai and Oba) uses a static permittivity of 14 to 25 by axis. Of three sites it is on the one that is lowest at a charge of +1, by 0.30 and 0.74 eV in PBEsol. Its other charges were started only there, and on another site its levels may differ.", "VASP then ran HSE06 on three of the defect's structures and on the perfect cell, with the atoms held. Those are the states that were stable in r²SCAN or might become so, and the hybrid hasn't tested any other charge. The valence-band top is the perfect cell's highest level, moved by r²SCAN's step from its k-point to the true top, and the gap of 0.9 eV is HSE06's by our DFT code. These values leave out spin–orbit coupling, which widens the ground state's gap by 0.07 eV.", "As the Fermi level rises through the gap, the defect's charge goes from +1 to 0. (+1/0) lies 0.85 eV above the valence-band top and 0.05 eV below the conduction-band bottom. No negative state was found to be stable in the gap (though the crossing (0/−1) lies only 0.23 eV inside the conduction band).", "Counting from the valence-band top, the study from r²SCAN's energies, in the same gap, has (+1/0) at 0.87 eV.", "At a charge of +1, it has 2 Pt at 2.54 Å and 2 Cu at 2.70 to 2.79 Å, where S had 2 Cu at 2.33 to 2.37 Å and 2 Pt at 2.41 Å. At a charge of 0, with one unpaired electron and 73% of the atoms' spin on one Pt and one S, it has 2 Pt at 2.54 to 2.75 Å and 2 Cu at 2.59 to 2.67 Å, where S had 2 Cu at 2.33 to 2.37 Å and 2 Pt at 2.41 Å."]}, "run_times": {"this_property": ["Our DFT code, r²SCAN single point (14 atoms, 40 k-points): 9 s on 4 vCPUs (AMD EPYC).", "Our DFT code, HSE06 single point with band energies (14 atoms, 72 k-points, bands at 6 k-points): 4.0 min on 16 vCPUs (AMD EPYC).", "Our DFT code, HSE06 single point (14 atoms, 72 k-points): 3.0 min on 16 vCPUs (AMD EPYC).", "Our DFT code, r²SCAN single point with band energies (14 atoms, 90 k-points, bands at 4 k-points): 18 s on 4 vCPUs (AMD EPYC).", "Our DFT code, r²SCAN DFPT Γ-point phonons, permittivity and Born charges with their ground state (14 atoms, 168 k-points, further k-points of its own for the field's response): 4.8 min on 16 vCPUs (AMD EPYC).", "pydefect, finite-size charge corrections, 15 runs: 2 to 4 s each on 4 vCPUs, summing to 35 s.", "Its runs, timed or not, include those on the perfect crystal, and the semilocal search for the defect's structures."]}}